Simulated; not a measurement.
{"formula": "MoCoP", "space_group": "Pnma", "property": "plasma frequency and Fermi velocity", "method": {"name": "r²SCAN", "program": "The DFT code and BoltzTraP2 26.3.1", "known_error": "In our tests on 28 metals, its plasma frequencies missed the measured ones by 13% in the median and were mostly too high, most of all in the magnets Fe and FeSn, at 1.7 and 2.6 times the measured."}, "notes": ["BoltzTraP2 interpolated the bands from 236 irreducible k-points. The sums over the Fermi surface are at 300 K, without spin–orbit coupling. The plasma frequency is Drude's, unscreened. All electrons are taken to have one mean free path λ, which isn't calculated. Correlations that make electrons heavier are left out.", "These are the figures of the magnetic order that is given, and can change much with that order."], "caution": "The crystal's structure or ground state is in some doubt; see the notes after the results.", "values": {"plasma_frequency_eV": 2.26, "rms_fermi_velocity_1e5_m_per_s": 2.57, "resistivity_times_mean_free_path_1e-16_ohm_m2": 26.2, "lowest_plasma_frequency_eV": 1.54, "highest_plasma_frequency_eV": 2.71, "resistivity_times_mean_free_path_along_best_axis_1e-16_ohm_m2": 17.7, "resistivity_times_mean_free_path_along_worst_axis_1e-16_ohm_m2": 50.7, "spin_polarisation_of_current_percent": 28}, "structure": {"cell": {"a": 5.79, "b": 3.71, "c": 6.676}, "sites": [["Mo", "4c", 0.0315, 0.25, 0.1694], ["Co", "4c", 0.1396, 0.25, 0.5668], ["P", "4c", 0.2674, 0.25, 0.8808]], "relaxed_in": "r²SCAN", "starting_structure": "a calculated one from the Materials Project"}, "ground_state": {"method": "r²SCAN", "program": "dft", "energy_above_hull_meV_per_atom": 0, "magnetic_order": "ferromagnetic", "kind_of_order_is_decided_in_this_method": false}, "notes_on_the_results": {"notes": ["The plasma frequency is 2.71 eV along b, 2.37 along c and 1.54 along a, with a root mean square of 2.26.", "The resistivity times λ is 17.7 × 10⁻¹⁶ Ω m² along b, 26.3 along c and 50.7 along a, with a harmonic mean of 26.2.", "The mean plasma frequency is 1.81 eV for the majority spin and 1.35 eV for the minority spin, which add in squares. In these sums the two spins have 0.25 and 0.10 states per eV and atom, with root-mean-square velocities of 2.43 and 2.92 × 10⁵ m/s. With one relaxation time, the current's spin polarisation is 28%, in favour of the majority spin.", "The remaining notes are on the crystal's structure and ground state.", "The magnetic order is undecided, since the lowest states are too close to rank with confidence. DFT often gives a metal weak moments that the real one lacks, so this one's may not be real."]}, "run_times": {"this_property": ["r²SCAN single point with band energies, 3 runs (12 atoms, 600 k-points, spin-polarised): from 67 s (bands at 105 k-points) to 1.7 min (bands at 320 k-points) on 16 vCPUs, summing to 4.0 min.", "BoltzTraP2, band interpolation and Boltzmann transport, 2 runs (12 atoms, 16 bands): 5 s (105 irreducible k-points) and 6 s (236 irreducible k-points) on 4 vCPUs (AMD EPYC).", "Together these used 65 vCPU-minutes."]}}